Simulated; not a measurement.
{"formula": "Zr3WN6", "space_group": "Cmc2_1", "property": "band gap under pressure", "method": {"name": "r²SCAN, from cells of slightly less and more volume with the shape and atoms relaxed, at 0 K", "program": "dft", "known_error": "In our tests of r²SCAN on nine mostly stiff crystals without moments, the gap's dE/d ln V was on average 1.0 eV from the measured one and its dE/dP 7 meV per GPa, though a soft crystal's error per GPa can be many times that."}, "notes": ["The slopes leave out spin–orbit coupling, which can change them.", "The remaining notes are on the crystal's structure and ground state.", "The gap in r²SCAN is typically 20 to 30% too narrow, by our tests."], "values": {"gap_slope_with_pressure_meV_per_GPa": -13.5, "gap_slope_with_log_volume_eV": 2.5, "least_direct_gap_slope_with_log_volume_eV": 3.15, "hydrostatic_bulk_modulus_GPa": 186}, "structure": {"cell": {"a": 8.592, "b": 10.934, "c": 5.321}, "sites": [["Zr", "4a", 0, 0.0951, 0], ["Zr", "8b", 0.1953, 0.4041, 0.0538], ["W", "4a", 0, 0.299, 0.5816], ["N", "4a", 0, 0.2875, 0.2274], ["N", "4a", 0, 0.4568, 0.7186], ["N", "8b", 0.1616, 0.019, 0.2777], ["N", "8b", 0.1631, 0.2299, 0.7531]], "relaxed_in": "r²SCAN", "starting_structure": "a calculated one from the Alexandria database"}, "ground_state": {"method": "r²SCAN", "program": "dft", "energy_above_hull_meV_per_atom": 0, "band_gap_eV": 1.98, "band_gap_with_spin_orbit_eV": 1.97, "magnetic_order": "none"}, "notes_on_the_results": {"notes": ["With 2% less and more volume (steps of 0.02 in ln V), and the shape and atoms relaxed, the pressure changes by +3.94 and −3.48 GPa, which is a bulk modulus of 186 GPa. Each 1% of volume changes a by 0.30%, b by 0.46% and c by 0.24%.", "The r²SCAN gap changes by −48 meV when squeezed and by +52 meV when stretched, so dE/d ln V is 2.50 eV and dE/dP is −13.5 meV per GPa.", "The least direct gap changes by −61 meV when squeezed and by +65 meV when stretched, so its dE/d ln V is 3.15 eV and its dE/dP is −17.0 meV per GPa."]}, "run_times": {"this_property": ["r²SCAN relaxation in a fixed cell, 6 runs (20 atoms, 180 k-points): from 16 s (1 step) to 48 s (6 steps) on 16 vCPUs (AMD EPYC), summing to 3.1 min.", "r²SCAN single point with band energies, 2 runs (20 atoms, 48 k-points, bands at 49 k-points): 11 to 12 s each on 16 vCPUs (AMD EPYC).", "r²SCAN single point with band energies (20 atoms, 48 k-points, bands at 33 k-points): 32 s on 4 vCPUs (AMD EPYC).", "Together these used 58 vCPU-minutes."]}}